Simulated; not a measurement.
{"formula": "TiPd9Zn2", "space_group": "P4/mmm", "property": "Bader charges", "method": {"name": "r²SCAN, with Bader's analysis of the density", "program": "our DFT code", "known_error": "In our tests on over 100 crystals, our DFT code's and VASP's mean charges of an element differed by 0.01 e in the median, and by about 0.3 e at most, in perchlorates, where our DFT code's match a calculation with all the electrons."}, "notes": ["Sites are numbered by element in the order of the structure's list, and are given only where an element's atoms differ by 0.05 e or more.", "A Bader charge is not an oxidation state: in a salt it's usually smaller, and in an alloy it also counts how the atoms share the space.", "Our own script averages the atoms' charges, and gives any maximum of the density on a bond between two like atoms of a non-metal or metalloid to those atoms.", "Electrons between the atoms, as in an electride, count as an atom's unless the density has a maximum there."], "values": {"mean_charges_e": {"Ti": 1.61, "Pd": -0.3, "Zn": 0.55}, "charges_of_unlike_sites_e": {"Pd1": -0.46, "Pd2": -0.2, "Pd3": -0.21, "Pd4": -0.36}, "mean_basin_volumes_Å3": {"Ti": 9.4, "Pd": 15.9, "Zn": 11.4}}, "structure": {"cell": {"a": 3.878, "c": 11.661}, "sites": [["Ti", "1a", 0, 0, 0], ["Pd", "1c", 0.5, 0.5, 0], ["Pd", "2e", 0, 0.5, 0.5], ["Pd", "2h", 0.5, 0.5, 0.3311], ["Pd", "4i", 0, 0.5, 0.1648], ["Zn", "2g", 0, 0, 0.3377]], "relaxed_in": "r²SCAN", "starting_structure": "a calculated one from the Alexandria database"}, "ground_state": {"method": "r²SCAN", "program": "our DFT code", "energy_above_hull_meV_per_atom": 38, "magnetic_order": "none"}, "run_times": {"this_property": ["Our DFT code, r²SCAN single point with Bader charges (12 atoms, 486 k-points): 35 s on 4 vCPUs (AMD EPYC)."]}}